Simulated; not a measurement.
{"fragment": "SiH3", "formula": "SiH3", "covered_by": "PF3*, 3 in the cell, or 2.9 a nm²", "face": "δ-Ni₂Si(100)", "about": "Part of a network of reactions for the thermal atomic layer deposition of Ni2Si on itself. The slab was cut from the crystal at rev-vdW-DF2's lattice (a = 5.016, b = 3.715, c = 7.040 Å), and is 6.9 Å thick, with its lowest 44% of atoms held and Ni outermost. In rev-vdW-DF2 it had the lowest surface energy, by only 1 to 3%, of 57 endings of 9 low-index faces that aren't polar, each in its smallest cell, at chemical potentials midway between those of the film's equilibria with its two neighbouring solids. In rev-vdW-DF2's tests of this slab with Cl, CO and an adatom, a finer k-mesh than the energies' moved an energy of adsorption by up to 0.007 eV (0.5%), a wider cell (where the site was the same) by 0.009 eV (0.7%), and more held layers by 0.07 eV (5.0%), where the percentages are of those energies' mean size. The film is taken to be this form of the crystal, though it may grow in another, or be amorphous.", "method": "Plane-wave PAW DFT in our DFT code. rev-vdW-DF2 made the structures and vibrations, from starts that learned potentials proposed, and r²SCAN+rVV10, optB88-vdW and RPBE are single points on those structures. optB88-vdW is close kin to rev-vdW-DF2, so their agreement shows little. RPBE has no dispersion, so it binds large fragments too weakly, to the slab and to each other. A star marks what is adsorbed. Energies are electronic, with no zero-point energy unless they say so. PET-MAD ran with D3 dispersion. The slab is Ni48Si24, with its lowest 32 atoms held, in a cell of 1.05 nm² by 22.5 Å, with a dipole correction. Its k-mesh is 2×2 shifted for structures and 3×3 for energies, which are extrapolated from a Gaussian smearing of 0.2 eV. Each energy had a search for lower electronic states. rev-vdW-DF2's also tested for a magnet, and the other methods have spin only where it found one. In a bond or a structure the slab's atoms are marked (s) and the layer's (l), and z is from the slab's highest atom under the layer alone. Atoms count as bonded within 1.22 times the sum of their covalent radii plus 0.1 Å, and hollows of different stacking aren't told apart. Wavenumbers are with the slab held still, so by the reduced mass the stretch of a bond to one of its atoms is too low, by up to about half where that atom is much the lighter. The layer is held still too, so the stretch of a heavy atom's bond to one of its light atoms can be several times too low. The layer's copies are spectators, and whatever the equation names is added to them. Every structure has that same count, which stay whole on the slab but are arranged anew, and its energy is taken against the layer alone, as its own search arranged it, which needn't be the lowest way. What is added can squeeze the spectators into the rest of a small cell, which can cost more than on a wide face at this coverage. Only a metal atom that is added, bare or in a complex, may bond to spectators, and not if one of its ligands is their like. Any other bond to one counts as another species, and so as another step. Whether such a layer would form, or last at a process's temperature, isn't tested here.", "the_layer_alone_in_rev-vdW-DF2": {"copies_by_their_bonds": {"P to 1 Ni": 3}}, "known_errors": ["Against 9 binding energies of H, O and small molecules on Ru, Rh and Ir, derived from measurements, the mean absolute error was 0.33 eV (29% of the mean size) in rev-vdW-DF2, 0.49 (43%) in r²SCAN+rVV10, 0.33 (29%) in optB88-vdW and 0.29 (25%) in RPBE. In rev-vdW-DF2, all of them were too strong. RPBE's error is mostly that of NH₃ and two alkanes, which it binds too weakly or not at all. In rev-vdW-DF2, 7 differences between them of over 0.2 eV (0.61 on average) were 25% off, and 100% had the right sign. So rev-vdW-DF2 missed our pass mark (0.2 eV and 25%, with differences under 50% off and 85% right in sign). Trends between faces are barely tested. No measured case had a halogen, a precursor or a large ligand, or was on Mo or a compound.", "That check is of clean faces. Among spectators only two values were checked, water's binding among O on Ru and CO's barrier to burning among O on Rh (with 0.44 of a layer, against the measured 0.5), and the mean absolute error was 0.18 eV (20% of the mean size) in rev-vdW-DF2, 0.33 (37%) in r²SCAN+rVV10, 0.18 (21%) in optB88-vdW and 0.27 (30%) in RPBE. These are too few for a pass.", "A lower arrangement may exist. A fragment that is no step's reactant has seldom had such a start.", "Of 161 random states and tops on covered faces, a search twice as long from another seed found one lower by over 0.1 eV for 29 (18%), by 1.12 eV at most, and only a higher one for 25. It found one for 1 of the 2 that had none.", "In 14 random cases with no spin in the narrower cells, VASP's r²SCAN+rVV10 gave the saddles' heights over their two ends within 0.008 eV of this program's on average (1.0% of their mean size), and 0.04 eV at worst."], "search": "The learned potential PET-MAD relaxed 64 starts, and then 32 changes to the lowest. Some were set aside, as a spectator broke up (2 starts). Another learned potential relaxed the lowest again. DFT relaxed 5 of the proposed structures.", "reaction": "SiH4(g) → SiH3* + 0.5 H2(g)", "its_energy_eV": {"covered": {"rev-vdW-DF2": -1.59, "r²SCAN+rVV10": -1.84, "optB88-vdW": -1.43, "RPBE": -0.9, "range": "0.94 eV, 65% of their mean size (0.41 eV without RPBE)", "signs": "agree"}, "clean": {"rev-vdW-DF2": -1.87, "r²SCAN+rVV10": -2.19, "optB88-vdW": -1.64, "RPBE": -1.3}}, "rise_from_the_clean_face_eV": {"rev-vdW-DF2": 0.28, "r²SCAN+rVV10": 0.35, "optB88-vdW": 0.2, "RPBE": 0.4, "range": "0.20 eV, 65% of their mean size (0.15 eV without RPBE)", "signs": "agree"}, "in_rev-vdW-DF2": {"bonded": "Si to 3 Ni and 1 Si; H to 1 Ni (×2)", "bonded_on_the_clean_face": "Si to 3 Ni; H to 1 Ni (×2)", "bonds_to_the_slab_Å": {"Si1–Ni(s)": [2.25, 2.27, 2.42], "Si1–Si(s)": [2.88], "H3–Ni(s)": [1.65], "H4–Ni(s)": [1.64]}, "own_bonds_Å": {"Si1–H2": 1.49, "Si1–H3": 1.63, "Si1–H4": 1.66}, "bader_charge_e": 0.16, "bader_charges_e": {"Si1": 1.8, "H2": -0.62, "H3": -0.51, "H4": -0.5}, "work_function_eV": {"the_layer_alone": 5.45, "with_it": 5.35}, "wavenumbers_cm-1": "174 258 290 489 504 653 704 1084 1209 1500 1558 2160", "to_the_nearest_spectators_Å": ["H3–F(l) 2.47", "H3–F(l) 3.13", "H4–F(l) 3.23"], "structure_Å": "Si1 0.00 0.00 1.00; H2 -0.85 -0.86 1.86; H3 1.51 -0.27 1.55; H4 -0.21 1.56 1.52; Ni(s) -0.04 -0.08 -1.43; Si(s) -2.26 0.34 -0.77; Ni(s) -0.64 1.90 -0.03; Ni(s) 1.95 -0.63 0.00; F(l) 3.51 0.48 2.80; F(l) 3.02 -2.79 2.63; F(l) -1.52 4.31 2.58"}, "run_times": ["a search for a fragment's layers with the learned potential PET-MAD (120 atoms): 4,139 s on 16 vCPUs (AMD EPYC).", "anneals by molecular dynamics, and relaxations with a learned potential, and not DFT (84 atoms): 119 s on one shared H100.", "relaxations with a learned potential, and not DFT, 2 runs (84 to 88 atoms): 1 s each on one shared H100.", "rev-vdW-DF2 relaxation of a slab in our DFT code, 10 runs (84 to 88 atoms): 64 to 197 s each on 16 vCPUs (AMD EPYC, Intel Xeon).", "rev-vdW-DF2 single point on a slab in our DFT code, with a search for lower electronic states, 4 runs (84 to 88 atoms): 38 to 391 s each on 16 vCPUs (AMD EPYC).", "a search for a fragment's poses with the learned potential PET-MAD (76 atoms): 239 s on 16 vCPUs (AMD EPYC).", "a search for a fragment's poses among spectators with the learned potential PET-MAD (88 atoms): 549 s on 16 vCPUs (Intel Xeon).", "r²SCAN+rVV10 single point on a slab in our DFT code, with a search for lower electronic states, 2 runs (84 to 88 atoms): 178 to 237 s each on 16 vCPUs (AMD EPYC, Intel Xeon).", "optB88-vdW single point on a slab in our DFT code, with a search for lower electronic states, 2 runs (84 to 88 atoms): 49 to 66 s each on 16 vCPUs (AMD EPYC).", "RPBE single point on a slab in our DFT code, with a search for lower electronic states, 2 runs (84 to 88 atoms): 41 to 46 s each on 16 vCPUs (AMD EPYC).", "rev-vdW-DF2 force constants of an adsorbate by finite differences in our DFT code (88 atoms): 269 s on 16 vCPUs (AMD EPYC)."]}